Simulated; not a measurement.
{"formula": "Hf2FeCo2IrAl2", "space_group": "P-4m2", "property": "plasma frequency and Fermi velocity", "method": {"name": "r²SCAN", "program": "The DFT code and BoltzTraP2 26.3.1", "known_error": "In our tests on 28 metals, its plasma frequencies missed the measured ones by 13% in the median and were mostly too high, most of all in the magnets Fe and FeSn, at 1.7 and 2.6 times the measured."}, "notes": ["BoltzTraP2 interpolated the bands from 164 irreducible k-points. The sums over the Fermi surface are at 300 K, without spin–orbit coupling, averaged over magnetic domains. The plasma frequency is Drude's, unscreened. All electrons are taken to have one mean free path λ, which isn't calculated. Correlations that make electrons heavier are left out.", "These are the figures of the magnetic order that is given, and can change much with that order.", "The remaining notes are on the crystal's structure and ground state.", "r²SCAN puts the magnetic metals Cr, Fe and Co too low in energy beside many of their compounds, so one that has been made can seem unstable, most of all where that element is among its competing phases.", "r²SCAN can give a metal moments that are too large, or that the real one lacks, and can choose the wrong order."], "caution": "The crystal's structure or ground state is in some doubt; see the notes after the results.", "values": {"plasma_frequency_eV": 3.53, "rms_fermi_velocity_1e5_m_per_s": 5.23, "resistivity_times_mean_free_path_1e-16_ohm_m2": 22.7, "lowest_plasma_frequency_eV": 3.27, "highest_plasma_frequency_eV": 4.01, "resistivity_times_mean_free_path_along_best_axis_1e-16_ohm_m2": 18.4, "resistivity_times_mean_free_path_along_worst_axis_1e-16_ohm_m2": 25.8}, "structure": {"cell": {"a": 4.299, "c": 6.139}, "sites": [["Hf", "2g", 0, 0.5, 0.2404], ["Fe", "1a", 0, 0, 0], ["Co", "1b", 0.5, 0.5, 0], ["Co", "1d", 0, 0, 0.5], ["Ir", "1c", 0.5, 0.5, 0.5], ["Al", "2g", 0, 0.5, 0.7554]], "relaxed_in": "r²SCAN", "starting_structure": "a calculated one from the Open Quantum Materials Database"}, "ground_state": {"method": "r²SCAN", "program": "dft", "energy_above_hull_meV_per_atom": 51, "magnetic_order": "antiferromagnetic", "kind_of_order_is_decided_in_this_method": false}, "notes_on_the_results": {"notes": ["The plasma frequency is 3.27 eV in the ab plane and 4.01 along c, with a root mean square of 3.53. On their own k-mesh, these sums have 0.25 states per eV and atom at the Fermi level.", "The resistivity times λ is 25.8 × 10⁻¹⁶ Ω m² in the ab plane and 18.4 along c, with a harmonic mean of 22.7.", "The remaining notes are on the crystal's structure and ground state.", "The magnetic order is undecided, since the lowest states are too close to rank with confidence.", "In its magnetic order, a distortion strains the crystal by up to 0.7%, which is averaged out in the structure that is given."]}, "run_times": {"this_property": ["r²SCAN single point with band energies, 3 runs (16 atoms, 384 k-points, spin-polarised): from 75 s (bands at 75 k-points) to 2.4 min (bands at 320 k-points) on 16 vCPUs (AMD EPYC), summing to 5.2 min.", "BoltzTraP2, band interpolation and Boltzmann transport, 2 runs (16 atoms, 20 bands): 10 s (164 irreducible k-points) and 12 s (75 irreducible k-points) on 4 vCPUs (AMD EPYC).", "Together these used 85 vCPU-minutes."]}}